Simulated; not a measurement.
{"formula": "BaGd2NiO5", "space_group": "Immm", "property": "lattice thermal conductivity", "of": {"temperature_K": 600}, "method": {"name": "the phonons' Boltzmann equation with three-phonon, four-phonon and isotope scattering but none by spins, and wave-like tunnelling between branches, on forces from r²SCAN+U", "program": "The DFT code, phono3py 4.13 and FourPhonon 1.3, with our own scripts for the force constants", "known_error": "In our tests near 300 K, some in PBEsol, crystals that were too anharmonic for this method or had imaginary modes came out at 0.3 to 4 times the measured value."}, "notes": ["Wavevectors q are in the reciprocal axes of the conventional cell.", "The remaining notes are on the crystal's structure and ground state.", "In our tests on oxides, the gap in r²SCAN with a U missed measured ones by 0.5 eV on average, and was about as often too wide as too narrow.", "r²SCAN+U can choose the wrong magnetic order, or give one to a crystal that really has none."], "caution": "Some of these results are doubtful; see the notes after them.", "values": {"conductivity_W_per_m_K": null}, "structure": {"cell": {"a": 3.799, "b": 5.823, "c": 11.474}, "sites": [["Ba", "2a", 0, 0, 0], ["Gd", "4j", 0.5, 0, 0.2969], ["Ni", "2c", 0.5, 0.5, 0], ["O", "2d", 0.5, 0, 0.5], ["O", "8l", 0, 0.2408, 0.3527]], "relaxed_in": "r²SCAN+U (U = 2.4 eV on Ni)", "starting_structure": "a measured one from the Crystallography Open Database"}, "ground_state": {"method": "r²SCAN+U", "program": "dft", "energy_above_hull_meV_per_atom": 0, "magnetic_order": "antiferromagnetic"}, "notes_on_the_results": {"notes": ["The conductivity isn't settled, since at 600 K the calculated widths of its phonons are on average 11.7% of their frequencies, and we trust this perturbation theory only up to 8%. The fitted force constants give no imaginary phonon.", "The solution itself came to 1.66 W/(m K), as a mean over directions. That and the figures below may be far off, and count as no values. In our tests, crystals that were too anharmonic mostly came out at 0.4 to 0.9 times their measured conductivities, but CuI at 4 times. The force constants were fitted to the forces in 66 randomly displaced supercells, with Born charges found by perturbation theory with PBEsol+U, on the crystal as relaxed in that, with a U of 6.2 eV on Ni.", "By direction, the solution came to 1.96 W/(m K) along a, 1.62 along b and 1.40 along c.", "The forces are those of the antiferromagnetic state that was calculated, at 0 K. Its spins then have less symmetry than the crystal, so the fit averages the force constants over their domains, and misses the harmonic forces by 0.6%. Heat that the spins carry is left out, and so is their scattering of phonons. That scattering would lower the lattice's part, above all where the spins are disordered. In our test at 300 K, MnF₂, MnO and MnTe, and NiO and Fe₂O₃ with a U, came out at 0.7 to 1.4 times their measured conductivities, but Cr₂O₃ at 3.4 times.", "The heat capacity is 2.81 MJ/(m³ K). In displacements as large as classical thermal motion's, the cubic forces are 21% of the harmonic ones. The strongest bonds set that figure, which says little of a loosely held atom. Over all the modes, most of which carry little heat, the phonons' widths are on average 11.7% of their frequencies. Four-phonon collisions make 23% of the scattering of those that carry the heat.", "Half of the heat is carried by phonons below 65 cm⁻¹, and nine tenths below 302, in a spectrum that reaches 761 and whose widest gap runs from 587 to 723. Half is carried by free paths of over 3.3 nm, in modes that hold 1.9% of the heat capacity. Half is carried by phonons that are faster than 2.4 km/s, and half by those that live longer than 1.3 ps. These medians follow whichever modes still carry the heat, so more scattering can raise them.", "By frequency, in steps of 50 cm⁻¹ from zero, the shares of the heat are 38, 26, 11, 5, 4, 6, 3, 2 and 2%, with 3% above 450. By branch, counted from the lowest at each wavevector, the first 6 carry 21, 22, 15, 6, 2 and 3%, and the other 21 together 31%.", "These are the 8 modes with the largest shares of the heat on this mesh of 1,170 wavevectors, each with its number of equivalent wavevectors, its frequency, speed and lifetime, and their joint share: branch 3 at q = (0, 0, 1/5), ×2, 32 cm⁻¹, 5.5 km/s, 12 ps, 3.0%; branch 3 at q = (0, 1/9, 0), ×2, 36 cm⁻¹, 5.6 km/s, 8.5 ps, 2.6%; branch 2 at q = (1/13, 0, 0), ×2, 23 cm⁻¹, 3.3 km/s, 21 ps, 2.4%; branch 2 at q = (0, 0, 1/5), ×2, 19 cm⁻¹, 3.0 km/s, 21 ps, 1.6%; branch 2 at q = (1/13, 1/9, 1/5), ×8, 36 cm⁻¹, 3.1 km/s, 5.3 ps, 1.6%; branch 1 at q = (1/13, 1/9, 0), ×4, 28 cm⁻¹, 3.0 km/s, 10.0 ps, 1.5%; branch 3 at q = (1/13, 0, 0), ×2, 39 cm⁻¹, 5.5 km/s, 4.8 ps, 1.5%; branch 1 at q = (1/13, 1/9, 1/5), ×8, 31 cm⁻¹, 2.7 km/s, 6.6 ps, 1.4%. The modes nearest Γ also stand for the longer waves that the mesh misses, so their shares, and those of the lowest frequencies, depend on the mesh. The four-phonon rates are sampled at random, so the lifetime and share of a mode that is scattered mostly that way can be far off.", "It would be 26% higher without four-phonon scattering, the same with one isotope of each element, and 1% lower by relaxation times, which treat every collision as resisting the flow. Tunnelling between modes gives 34% of it, or 0.56 W/(m K), which is left out of the shares of the heat above. Our own correction for the longest sound waves, which phono3py's mesh samples poorly, gives 7% of the conductivity. In grains of 100 nm, whose walls scatter every phonon, it is 1.53 W/(m K), or 92% as much. That includes 0.56 W/(m K) of tunnelling, which was calculated again with the walls' scattering added to the modes' widths. Of the heat in those grains, tunnelling aside, half is carried below 74 cm⁻¹ and nine tenths below 316, and the lowest three branches carry 52%. With tunnelling, the conductivity within such a grain is 1.81 W/(m K) along a, 1.50 along b and 1.28 along c. Tunnelling isn't calculated again for the mean values without four-phonon scattering and with one isotope of each element, but is held at 0.56 W/(m K).", "By the fitted force constants, the lowest optical mode at Γ is 43 cm⁻¹, moving the atoms mostly along a, with 76% of its kinetic energy on Ba and 18% on Gd; and the lowest mode of the waves that double the cell, at the zone-boundary point q = (0, 0, 1), is 35 cm⁻¹, moving the atoms mostly along a, with 98% of its kinetic energy on Ba. Under 40 cm⁻¹ the fit can be off by tens of cm⁻¹, and can hide a weak instability. A mode can be low because its atoms are heavy, so these shares needn't show which atom is held most loosely.", "At 600 K its phonons are strongly damped. Heat then also shifts their frequencies, which is left out, and can change the value by a third or more.", "A separate calculation of its harmonic spectrum, by frozen waves, found no imaginary mode at its own wavevectors."]}, "run_times": {"this_property": ["Drawing of randomly displaced supercells: 1 s on 4 vCPUs (AMD EPYC).", "r²SCAN+U single point, 37 runs (spin-polarised): from 16 s (54 atoms, 4 k-points) to 74 s (72 atoms, 2×2×2 k-mesh) on 16 vCPUs, summing to 27 min.", "r²SCAN+U single point, 5 runs (90 atoms, spin-polarised): from 4 s (4 k-points) to 5 s (2×2×2 k-mesh) on one H100 GPU, summing to 23 s.", "r²SCAN+U single point, 28 runs (spin-polarised): from 28 s (54 atoms, 4 k-points) to 5.5 min (90 atoms, 6 k-points) on 4 vCPUs, summing to 50 min.", "PBEsol+U single point, 2 runs (18 atoms, spin-polarised): 8 s (36 k-points) and 38 s (200 k-points) on 4 vCPUs (AMD EPYC 9R45).", "PBEsol+U relaxation (18 atoms, 36 k-points, spin-polarised, 6 steps): 41 s on 4 vCPUs (Intel Xeon Platinum 8488C).", "PBEsol+U single point with band energies (18 atoms, 200 k-points, bands at 107 k-points, spin-polarised): 35 s on 16 vCPUs (AMD EPYC).", "PBEsol+U single point with band energies, 2 runs (18 atoms, 200 k-points, spin-polarised): 29 s (bands at 11 k-points) and 2.5 min (bands at 43 k-points) on 4 vCPUs (Intel Xeon).", "PBEsol+U DFPT permittivity and Born charges with their ground state (18 atoms, 72 k-points, 288-point k-mesh for the field's response in a reduced basis, spin-polarised): 6.2 min on 16 vCPUs (AMD EPYC).", "phono3py and FourPhonon, phonon Boltzmann transport with three-phonon scattering and randomly sampled four-phonon processes, after a fit of force constants to given forces (9 atoms, 1,170 three-phonon q-points): 3.2 min on 16 vCPUs (AMD EPYC).", "Together these used 14 vCPU-hours and 23 s of an H100."]}}